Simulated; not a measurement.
{"material": "amorphous Ge₄₇Te₅₃", "family": "infrared chalcogenide glasses", "design": {"base": "Te", "second": "Ge", "second_percent": 47, "third": null, "third_percent": 0, "fourth": null, "fourth_percent": 0}, "nominal_atomic_percent": {"Ge": 47.0, "Te": 53.0}, "method": "One cell of this glass, which learned potentials quenched from the melt and DFT then relaxed. One cell's values scatter about the glass's. The melts were cooled under a load, which was chosen to bring six trial glasses near their measured densities. So fast a quench leaves more disorder than a real glass has, and the composition may really crystallise or unmix. VASP then calculated the cells in r²SCAN+rVV10 at one k-point, without spin. A cell counts as relaxed if no force is over 0.15 eV/Å. A learned potential proposes how the ions follow a strain or a field, and directions in which it slides are pinned. That can leave one cell's modulus a fifth too high. The moduli are Voigt's averages, an upper bound. Neighbours are counted within 0.4 Å of the sum of their covalent radii but not across four-membered rings, and their means are over the atoms. The mean bond length averages each kind of bond's median. The formation energy is from the elements' crystals and molecules, whose runs had their own cutoff and k-meshes, with no correction. The electrons' responses are plain r²SCAN's. The spectrum is of independent electrons on a finer mesh, with the empty bands raised by HSE06's shift. Tauc's line is fitted where α is 100,000 to 400,000 per cm. The index is at 1550 nm, from that spectrum alone. The index leaves out the defects' absorption, below the Tauc gap or under 0.25 eV in r²SCAN. A nearly gapless cell's index can be a fifth from the others'.", "check_against_measurements": {"summary": "Against measurements on chalcogenide films and glasses, this method's mean error, and its root-mean-square error in a change, were: density 3% low and 4% (32 cases, and 1 with no value); Young's modulus 14% low and 20% (32 cases); index 7% high and 11% (18 cases); dielectric constant κ 4% high and 24% (8 cases, and 2 with no value); Tauc gap 22% low and 29% (27 cases). Over amorphous materials of all sorts, they were 1% high and 2% for 50 bond lengths, and 1% high and 13% for 53 coordination numbers. Between like materials the Tauc gap did no better than predicting no change. There were too few cases to judge dielectric constant κ. No formation energy or thermal conductivity was compared.", "properties": {"density": {"bar": "met", "least_change_taken_as_resolved": "10%"}, "Young's modulus": {"bar": "missed, with an error in a change of 20%, against a bar of 13% and 44% for predicting no change", "least_change_taken_as_resolved": "22%"}, "refractive index": {"bar": "missed, with an error in a change of 11%, against a bar of 3.5% and 22% for predicting no change", "least_change_taken_as_resolved": "13%"}, "mean bond length": {"bar": "missed, with an error in a change of 2.7% among films, against a bar of 2% and 22% for predicting no change", "least_change_taken_as_resolved": "4%"}, "mean coordination number": {"bar": "missed, with an error in a change of 13% (15% among films), against a bar of 10% and 69% for predicting no change", "least_change_taken_as_resolved": "17%"}}, "failed": {"Tauc gap, between like materials": "an error in a change of 29%, against a bar of 9% and 24% for predicting no change"}}, "atoms_in_the_cell": {"Ge": 47, "Te": 53}, "density_g_per_cm3": 5.594, "youngs_modulus_gpa": 25.958, "mean_coordination": 3.02, "mean_bond_length_angstrom": 2.737, "formation_energy_ev_per_atom": 0.062, "refractive_index": 4.819, "bulk_modulus_gpa": 20.825, "shear_modulus_gpa": 10.043, "hse06_gap_between_levels_at_gamma_ev": 0.309, "failures": ["It gave no response to a field. Its gap in r²SCAN is under 0.25 eV, which is too narrow for a finite field."], "structure_from_the_learned_potential": {"cubic_cell_side_angstrom": 14.38, "positions_angstrom": {"Ge": [[4.845, 11.991, 3.9], [3.198, 11.748, 0.69], [0.017, 10.513, 1.883], [6.42, 2.015, 11.32], [9.221, 9.816, 9.637], [12.215, 7.332, 12.117], [5.736, 11.263, 14.294], [0.838, 9.849, 12.673], [13.035, 11.834, 3.646], [12.688, 3.39, 4.677], [11.578, 2.036, 8.274], [6.006, 8.944, 10.459], [0.542, 11.641, 5.439], [7.307, 1.132, 13.846], [4.706, 6.532, 7.314], [0.406, 4.447, 3.852], [7.1, 5.982, 8.524], [3.358, 10.036, 7.81], [2.921, 4.737, 0.914], [7.541, 12.754, 10.982], [5.326, 14.191, 7.854], [11.438, 12.252, 7.513], [13.565, 0.232, 10.778], [3.592, 11.801, 11.224], [8.82, 9.266, 5.955], [1.409, 13.469, 11.479], [11.43, 7.224, 4.046], [4.706, 5.675, 12.117], [9.727, 6.507, 0.35], [10.036, 5.775, 6.027], [2.061, 7.887, 5.008], [2.62, 4.051, 4.938], [10.446, 1.981, 12.263], [1.263, 4.151, 12.074], [3.889, 1.882, 10.961], [13.031, 0.887, 5.205], [12.423, 8.207, 7.688], [2.47, 0.437, 4.362], [12.979, 8.694, 0.778], [11.418, 2.497, 1.44], [6.062, 4.901, 5.201], [8.824, 11.895, 1.523], [6.13, 8.511, 2.578], [13.185, 4.105, 11.405], [4.899, 1.386, 4.869], [10.296, 0.473, 2.545], [6.333, 5.298, 1.667]], "Te": [[0.686, 9.343, 6.861], [7.693, 6.657, 3.873], [7.845, 10.538, 3.538], [12.855, 6.121, 14.361], [10.423, 0.062, 5.117], [7.001, 7.486, 0.163], [7.714, 14.253, 2.039], [8.022, 4.028, 6.925], [7.507, 0.583, 9.323], [14.072, 2.46, 9.378], [9.63, 7.309, 8.36], [3.981, 6.228, 2.747], [1.056, 3.093, 1.672], [2.061, 5.822, 6.848], [9.388, 3.349, 14.236], [5.521, 13.508, 12.758], [14.14, 7.008, 3.415], [6.47, 2.886, 3.393], [1.261, 2.065, 6.203], [2.751, 0.13, 9.383], [9.321, 14.051, 12.768], [0.585, 12.163, 14.197], [3.15, 4.309, 10.206], [10.588, 4.232, 3.323], [3.691, 7.855, 9.52], [10.339, 3.499, 10.163], [11.185, 13.916, 9.723], [11.968, 10.292, 9.364], [4.901, 8.807, 5.885], [4.452, 9.559, 12.641], [11.32, 12.647, 1.414], [2.478, 9.875, 2.481], [10.602, 8.749, 1.856], [6.535, 13.721, 5.355], [8.484, 11.4, 7.568], [13.774, 6.641, 10.205], [9.675, 7.107, 12.075], [12.471, 9.882, 12.798], [7.023, 4.611, 10.901], [12.898, 1.437, 13.056], [5.026, 3.713, 14.055], [2.999, 12.617, 5.901], [3.941, 13.903, 2.051], [14.209, 14.246, 3.015], [8.417, 10.77, 13.629], [12.386, 4.714, 6.912], [13.991, 13.344, 7.228], [1.087, 10.992, 10.231], [5.429, 11.39, 9.28], [2.009, 6.3, 13.458], [2.196, 1.744, 12.995], [11.48, 9.636, 5.449], [4.823, 2.474, 7.24]]}}, "structure_relaxed_by_dft": {"cubic_cell_side_angstrom": 14.456, "positions_angstrom": {"Ge": [[4.928, 12.125, 3.939], [3.284, 11.815, 0.684], [0.157, 10.454, 1.959], [6.425, 2.086, 11.444], [9.214, 9.813, 9.604], [12.203, 7.358, 12.197], [5.888, 11.302, 14.357], [0.915, 9.811, 12.76], [13.169, 11.866, 3.613], [12.683, 3.355, 4.702], [11.824, 2.11, 8.207], [6.076, 9.089, 10.441], [0.488, 11.618, 5.521], [7.425, 1.101, 13.967], [4.789, 6.605, 7.298], [0.302, 4.483, 3.815], [7.169, 5.931, 8.561], [3.284, 10.061, 7.924], [2.885, 4.8, 0.926], [7.507, 12.898, 10.992], [5.19, 14.278, 7.879], [11.435, 12.364, 7.57], [13.534, 0.201, 10.847], [3.652, 11.899, 11.351], [8.762, 9.4, 5.84], [1.354, 13.47, 11.553], [11.398, 7.296, 4.041], [4.71, 5.742, 12.278], [9.778, 6.532, 0.404], [10.004, 5.736, 6.053], [2.115, 7.959, 5.002], [2.601, 3.993, 4.799], [10.415, 2.045, 12.202], [1.183, 4.174, 12.295], [3.869, 1.915, 11.122], [13.333, 0.879, 5.389], [12.382, 8.333, 7.64], [2.538, 0.405, 4.412], [13.157, 8.638, 0.802], [11.542, 2.654, 1.308], [6.149, 4.912, 5.255], [9.035, 11.943, 1.394], [6.143, 8.587, 2.664], [13.136, 4.195, 11.548], [4.913, 1.504, 4.891], [10.592, 0.478, 2.441], [6.438, 5.289, 1.699]], "Te": [[0.651, 9.313, 6.91], [7.729, 6.734, 3.983], [7.845, 10.69, 3.477], [12.873, 6.073, 14.388], [10.769, 14.393, 5.026], [7.008, 7.575, 0.247], [7.979, 14.317, 2.022], [8.014, 3.92, 7.006], [7.392, 0.671, 9.358], [14.172, 2.538, 9.58], [9.71, 7.248, 8.461], [4.027, 6.126, 2.855], [0.887, 3.201, 1.583], [2.216, 5.793, 6.754], [9.393, 3.377, 14.276], [5.585, 13.598, 12.897], [14.122, 7.059, 3.525], [6.588, 2.891, 3.415], [1.369, 1.982, 6.39], [2.684, 0.156, 9.517], [9.35, 14.13, 12.693], [0.646, 12.128, 14.331], [3.102, 4.372, 10.408], [10.618, 4.258, 3.294], [3.754, 7.86, 9.548], [10.372, 3.512, 10.015], [11.162, 14.094, 9.704], [11.979, 10.365, 9.369], [4.843, 8.878, 5.896], [4.58, 9.62, 12.685], [11.528, 12.697, 1.186], [2.686, 9.855, 2.422], [10.721, 8.819, 1.82], [6.546, 13.894, 5.417], [8.41, 11.407, 7.59], [13.786, 6.625, 10.28], [9.637, 7.173, 12.22], [12.623, 9.891, 12.9], [7.05, 4.675, 10.991], [12.818, 1.423, 13.123], [5.005, 3.728, 14.168], [2.972, 12.663, 5.927], [3.94, 14.01, 2.074], [0.024, 14.297, 3.179], [8.486, 10.774, 13.561], [12.464, 4.766, 6.926], [14.026, 13.283, 7.402], [1.152, 10.996, 10.311], [5.363, 11.501, 9.265], [1.997, 6.441, 13.601], [2.201, 1.77, 13.171], [11.485, 9.783, 5.445], [4.544, 2.523, 7.308]]}}, "run_times": ["melt and quench on a learned NEP in LAMMPS, and an anneal on PET-MAD-S 1.6, 6 runs (100 atoms): 1,084 to 1,390 s each on 4 vCPUs (AMD EPYC, Intel Xeon).", "r²SCAN+rVV10 relaxation in VASP, 6 runs (100 atoms): 621 to 881 s each on 16 vCPUs (AMD EPYC, Intel Xeon).", "r²SCAN response to a field in VASP, with no result, 3 runs: 65 to 154 s each on 16 vCPUs (AMD EPYC, Intel Xeon).", "r²SCAN+rVV10 elastic constants in VASP, 5 runs (100 atoms): 670 to 1,339 s each on 16 vCPUs (AMD EPYC, Intel Xeon).", "HSE06 levels in VASP, 4 runs (100 atoms): 157 to 227 s each on 16 vCPUs (AMD EPYC, Intel Xeon).", "r²SCAN optical spectrum in VASP, 4 runs (100 atoms): 340 to 856 s each on 16 vCPUs (AMD EPYC, Intel Xeon).", "r²SCAN response to a field in VASP (100 atoms): 3,559 s on 16 vCPUs (AMD EPYC).", "r²SCAN+rVV10 force constants in VASP (100 atoms): 841 s on 16 vCPUs (AMD EPYC).", "r²SCAN+rVV10 elastic constants in VASP, with no result: 247 s on 16 vCPUs (Intel Xeon)."]}